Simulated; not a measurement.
{"formula": "Ge2ON2", "space_group": "Cc", "property": "Bader charges", "method": {"name": "r²SCAN, with Bader's analysis of the density", "program": "our DFT code", "known_error": "In our tests on over 100 crystals, our DFT code's and VASP's mean charges of an element differed by 0.01 e in the median, and by about 0.3 e at most, in perchlorates, where our DFT code's match a calculation with all the electrons."}, "notes": ["A Bader charge is not an oxidation state: in a salt it's usually smaller, and in an alloy it also counts how the atoms share the space.", "Our own script averages the atoms' charges, and gives any maximum of the density on a bond between two like atoms of a non-metal or metalloid to those atoms.", "The remaining notes are on the crystal's structure and ground state.", "The gap in r²SCAN is typically 20 to 30% too narrow, by our tests."], "caution": "The crystal's structure or ground state is in some doubt; see the notes after the results.", "structure": {"cell": {"a": 9.84, "b": 5.405, "c": 5.899, "beta": 122.33}, "sites": [["Ge", "4a", 0, 0.0728, 0], ["Ge", "4a", 0.1722, 0.4167, 0.491], ["O", "4a", 0.1697, 0.1238, 0.6235], ["N", "4a", 0.0807, 0.3833, 0.1259], ["N", "4a", 0.3807, 0.4798, 0.1396]], "relaxed_in": "r²SCAN", "starting_structure": "a calculated one from the Alexandria database"}, "values": {"mean_charges_e": {"Ge": 2.27, "O": -1.29, "N": -1.62}, "mean_basin_volumes_Å3": {"Ge": 8.5, "O": 16.6, "N": 16.3}}, "ground_state": {"method": "r²SCAN", "program": "our DFT code", "energy_above_hull_meV_per_atom": 36, "magnetic_order": "none"}, "notes_on_the_results": {"notes": ["The remaining notes are on the crystal's structure and ground state.", "Another structure of this formula, a measured one (COD 1001224) in space group Cmc2_1, lies 31 meV per atom below the crystal."]}, "run_times": {"this_property": ["Our DFT code, r²SCAN single point with Bader charges (10 atoms, 300 k-points): 28 s on 4 vCPUs (AMD EPYC)."]}}